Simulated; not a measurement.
{"formula": "Ba6RhPt2Au", "space_group": "R3", "property": "orbital make-up of the electronic states", "method": {"name": "r²SCAN, with Löwdin's projections of the states", "program": "our DFT code", "known_error": "In our tests on 61 crystals, our DFT code and VASP agreed within 0.05 eV on a centre and 1 point on a share nine times in ten, but another choice of orbitals often changes a share by 10 to 60% of itself, and typically moves a centre by 0.1 eV, or by 0.3 for an early metal's d and 0.7 for a metal's p."}, "notes": ["Our DFT code projects the states on free atoms' orbitals, made orthogonal by Löwdin's method, and our own script averages over energy, so counts and shares are approximate.", "The values leave out spin–orbit coupling."], "caution": "The crystal's structure or ground state is in some doubt; see the notes after the results.", "values": {"filled_shells": null, "shares_at_the_fermi_level_percent": null}, "structure": {"cell": {"a": 7.83, "c": 22.25}, "sites": [["Ba", "9b", 0.0008, 0.3376, 0], ["Ba", "9b", 0.034, 0.6828, 0.494], ["Rh", "3a", 0, 0, 0.742], ["Pt", "3a", 0, 0, 0.4151], ["Pt", "3a", 0, 0, 0.9207], ["Au", "3a", 0, 0, 0.2395]], "relaxed_in": "r²SCAN", "starting_structure": "a calculated one from the Alexandria database"}, "ground_state": {"method": "r²SCAN", "program": "our DFT code", "energy_above_hull_meV_per_atom": 53, "magnetic_order": "ferromagnetic", "kind_of_order_is_decided_in_this_method": false}, "notes_on_the_results": {"notes": ["A run for this analysis departs from the ground state's: a moment differs by 0.33 μB. So one of the two isn't converged, or they are in different states. For that reason its figures, which follow, don't count as the crystal's values. Filled states per atom, of the shells that this analysis covers, with their centre, and in brackets their mean energies around the 10% and the 90% mark: Ba 5p, 6.0 electrons at −13.92 eV (−14.15 to −13.75); Rh 4d, 9.1 electrons at −1.54 eV (−1.73 to −1.39); Pt 5d, 9.5 electrons at −2.69 eV (−2.92 to −2.40); Au 5d, 9.9 electrons at −4.59 eV (−4.61 to −4.57). Energies are from the Fermi level, and states are counted down to −12 eV, or −17 for Ba 5p. A shell may have gaps between its marks, and a little weight in a distant band can pull either one far out.", "A run for this analysis departs from the ground state's: a moment differs by 0.33 μB. So one of the two isn't converged, or they are in different states. For that reason its figures, which follow, don't count as the crystal's values. States at the Fermi level, per eV and per atom of each element: Ba 5d 0.553, Rh 4d 0.145, Pt 5d 0.062 and Au 5d 0.024. So the states there are 59% Ba 5d, 3% Rh 4d, 2% Pt 5d and 36% in other orbitals. The d shell of Ba is wide enough to take in part of its neighbours' states, so its share can be too high. All the states, of both spins, per eV and atom: 0.565 at the Fermi level. Below it they average 0.662 over 0.3 eV and 0.652 over 1.5 eV, and above it 0.597 and 0.859. Within 1.5 eV of the Fermi level, and averaged over about 0.1 eV, that density is highest (2.66) at the lower end of that range. Unaveraged, it is under 0.002, as in a gap or a very light band, from about −1.07 to −0.77 eV.", "The remaining notes are on the crystal's structure and ground state.", "The magnetic order is undecided, since no order with opposed spins was tried. DFT often gives a metal weak moments that the real one lacks, so this one's may not be real."]}, "run_times": {"this_property": ["Our DFT code, r²SCAN single point with density of states, 4 runs (10 atoms, 10×10×10 k-mesh for the density of states, spin-polarised): from 4.1 min (6×6×6 k-mesh) to 9.1 min (9×9×9 k-mesh) on 16 vCPUs (AMD EPYC), summing to 24 min.", "Of these, the runs added for the analysis of the shells (methods run: r²SCAN) used 3.5 vCPU-hours.", "Of these, the runs added for the analysis of the Fermi level (methods run: r²SCAN) used 2.8 vCPU-hours.", "A calculation may also rest on runs that weren't added for it."]}}